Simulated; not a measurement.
{"formula": "MnTaO4", "space_group": "P-1", "property": "band gap", "method": {"name": "HSE06, without phonons or spin–orbit coupling, but for the values that name the coupling", "program": "dft", "known_error": "In our tests on 44 magnetic insulators of 3d metals, HSE06 missed the measured gap, mostly an edge of absorption, by 0.7 eV on average, and was usually too wide."}, "notes": ["Whether the gap is direct is judged in the zone of the magnetic cell, which is twice as large as the crystal's primitive cell and folds its bands.", "Excitations within a partly filled d shell can absorb light far below this gap.", "That is with the moments along c, and is only an estimate, since a magnet's band edges may be other states in the two methods.", "The remaining notes are on the crystal's structure and ground state.", "r²SCAN+U can choose the wrong magnetic order, or give one to a crystal that really has none."], "structure": {"cell": {"a": 4.668, "b": 5.002, "c": 5.707, "alpha": 87.1, "beta": 85.89, "gamma": 88.27}, "sites": [["Mn", "2i", 0.0005, 0.2466, 0.3441], ["Ta", "2i", 0.4879, 0.2529, 0.8309], ["O", "2i", 0.2267, 0.9168, 0.388], ["O", "2i", 0.2323, 0.4354, 0.6327], ["O", "2i", 0.2748, 0.4205, 0.1206], ["O", "2i", 0.2801, 0.933, 0.8966]], "relaxed_in": "r²SCAN+U (U = 1.7 eV on Mn)", "starting_structure": "a calculated one from the Materials Project"}, "values": {"band_gap_eV": 2.75, "gap_type": "direct", "least_direct_gap_eV": 2.75, "band_gap_with_spin_orbit_eV": 2.75, "sizes_of_the_largest_moments_within_atomic_spheres_μB": {"Mn": 3.32}}, "ground_state": {"method": "r²SCAN+U", "program": "dft", "energy_above_hull_meV_per_atom": 0, "band_gap_eV": 1.35, "band_gap_with_spin_orbit_eV": 1.35, "magnetic_order": "antiferromagnetic"}, "notes_on_the_results": {"notes": ["Spin–orbit coupling doesn't change the gap in r²SCAN+U on this structure, and so is taken not to change HSE06's."]}, "run_times": {"this_property": ["HSE06 single point with band energies (24 atoms, 3×3×3 k-mesh, bands at 8 k-points, spin-polarised): 60 s on 16 vCPUs (AMD EPYC)."]}}